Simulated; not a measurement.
{"formula": "RhAsS", "space_group": "Pmn2_1", "property": "refractive index and optical absorption", "method": {"name": "r²SCAN by independent particles, moved to HSE06's gap, without excitons, local fields, phonons or spin–orbit coupling", "program": "dft", "known_error": "In our tests on 54 crystals with direct gaps over 1.2 eV, it missed the refractive index measured below the gap by 3% on average, while Abbe numbers were about a quarter too high, and absorption near the edge was often only half the measured."}, "notes": ["The onsets share the error of HSE06's gap. In our tests on 13 compounds of Ru, Rh or Os without moments, to which it gave under 2.3 eV, HSE06's gap was always wider than the measured one, by 0.35 eV on average.", "Coordinates of k are in the reciprocal axes of the conventional cell."], "caution": "Some of these results are doubtful; see the notes after them.", "values": {"refractive_index_at_long_wavelengths": 3.83, "electronic_permittivity": 14.7, "refractive_index_at_589_nm": 5.04, "refractive_index_at_589_nm_by_polarisation": {"along a": 5.07, "along b": 5.26, "along c": 4.8}, "birefringence_at_long_wavelengths": 0.073, "birefringence_at_589_nm": 0.457, "abbe_number": null, "onset_of_direct_absorption_at_1_per_μm_eV": 1.82, "onset_above_band_gap_eV": 1.0, "onset_of_direct_absorption_at_10_per_μm_eV": 2.15, "direct_absorption_at_589_nm_per_μm": 7.9, "efficiency_of_an_ideal_solar_cell_0.5_μm_thick_by_direct_absorption_percent": 8.9}, "structure": {"cell": {"a": 3.661, "b": 4.742, "c": 5.816}, "sites": [["Rh", "2a", 0, 0.247, 0], ["As", "2a", 0, 0.452, 0.3806], ["S", "2a", 0, 0.0611, 0.6187]], "relaxed_in": "r²SCAN", "starting_structure": "a calculated one from the Alexandria database"}, "ground_state": {"method": "r²SCAN", "program": "dft", "energy_above_hull_meV_per_atom": 33, "magnetic_order": "none"}, "notes_on_the_results": {"notes": ["Every transition is moved up by 0.57 eV, which makes the least direct gap 1.79 eV, as in HSE06. The band gap in HSE06 is 0.82 eV, and without phonons nothing is absorbed between the two.", "The transition across r²SCAN's least direct gap, at a point near k = (0.11, 0.5, 0), is weak: its Kane energy 2|p|²/m is 0.71 eV, as a mean over polarisations (0.32 along a, 0.00 along b and 1.8 along c). The first transition at that point whose mean Kane energy is 1 eV or more lies 0.30 eV higher.", "Some polarisation reaches 1 per μm at 1.79 eV, and at 1.88 eV all of them do, a spread of 0.09 eV. By axis, it is first reached at 1.88 eV along a, 1.83 eV along b and 1.79 eV along c.", "Up to 9 eV, the mean ε₂, smoothed by 0.1 eV, has a peak of 21 at 3.9 eV.", "Light of 589 nm lies above the direct gap, so the index there is the real part of a complex one, which we haven't tested and which can change fast with the wavelength. The mean index rises by 0.1950 from 656 to 486 nm, for an Abbe number of 20.8, which doesn't count, since the crystal absorbs at or near those wavelengths.", "Sunlight (AM1.5G) offers 53.4 mA/cm² above the band gap of 0.82 eV, of which a film 500 nm thick on a mirror, with no reflection at its front, absorbs 19.1 by direct transitions. With only the radiative loss of a perfect absorber with that gap, a film's efficiency would be 8.9%. With so indirect a gap a real film also absorbs with a phonon's help, as silicon does, and could be far more efficient.", "The remaining notes are on the crystal's structure and ground state.", "The crystal lies 33 meV per atom above another structure of this formula, one built by analogy with a form of CoAsS, in space group Pca2_1.", "In r²SCAN, a gap as narrow as this crystal's is often half the real one, or less."]}, "run_times": {"this_property": ["HSE06 single point with band energies (6 atoms, 180 k-points, bands at 5 k-points): 17 s on 16 vCPUs (AMD EPYC).", "HSE06 single point (6 atoms, 180 k-points): 15 s on 16 vCPUs (AMD EPYC).", "r²SCAN single point with independent-particle optics (6 atoms, 320 k-points, 160-point k-mesh for the optics, 70 bands, k·p interpolation between the k-points): 33 s on 4 vCPUs (AMD EPYC).", "r²SCAN single point with independent-particle optics (6 atoms, 320 k-points, 1 k-point for the optics, 19 empty bands): 20 s on 4 vCPUs (AMD EPYC).", "Together these used 12 vCPU-minutes."]}}